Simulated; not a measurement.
{"formula": "La2GeSi", "space_group": "Amm2", "property": "Bader charges", "method": {"name": "r²SCAN, with Bader's analysis of the density", "program": "our DFT code", "known_error": "In our tests on over 100 crystals, our DFT code's and VASP's mean charges of an element differed by 0.01 e in the median, and by about 0.3 e at most, in perchlorates, where our DFT code's match a calculation with all the electrons."}, "notes": ["A Bader charge is not an oxidation state: in a salt it's usually smaller, and in an alloy it also counts how the atoms share the space.", "Our own script averages the atoms' charges, and gives any maximum of the density on a bond between two like atoms of a non-metal or metalloid to those atoms.", "Electrons between the atoms, as in an electride, count as an atom's unless the density has a maximum there."], "structure": {"cell": {"a": 6.713, "b": 4.598, "c": 13.669}, "sites": [["La", "2a", 0, 0, 0], ["La", "2a", 0, 0, 0.272], ["La", "2b", 0.5, 0, 0.0976], ["La", "2b", 0.5, 0, 0.8203], ["Ge", "4c", 0.3055, 0, 0.4521], ["Si", "4c", 0.1843, 0, 0.6435]], "relaxed_in": "r²SCAN", "starting_structure": "a calculated one from the Open Quantum Materials Database"}, "values": {"mean_charges_e": {"La": 1.25, "Ge": -1.25, "Si": -1.25}, "mean_basin_volumes_Å3": {"La": 25.2, "Ge": 27.8, "Si": 27.1}}, "ground_state": {"method": "r²SCAN", "program": "our DFT code", "energy_above_hull_meV_per_atom": 16, "magnetic_order": "none"}, "run_times": {"this_property": ["Our DFT code, r²SCAN single point with Bader charges (8 atoms, 432 k-points): 41 s on 4 vCPUs (AMD EPYC)."]}}